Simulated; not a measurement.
{"formula": "Ni(VO)2(PO4)2", "space_group": "P2_1/c", "property": "electronic permittivity and Born charges", "method": {"name": "HSE06 perturbation theory, with the ions held, on the structure from r²SCAN+U (U = 2.4 eV on Ni and 1 eV on V), in its magnetic order", "program": "dft", "known_error": "In our tests of HSE06 on 15 magnetic insulators, beside four in which it gave no value or didn't finish, the electronic permittivity was typically 6% from the measured one, and no crystal's mean error was much over 10%, except in two compounds of Eu, whose values were 20 and 51% too high."}, "notes": ["The indices and the reflectance, at normal incidence, hold well below the gap and above the vibrations, and the polarisability is by Clausius and Mossotti's relation. A single permittivity is a mean over directions, and the single index and the reflectance follow from the mean electronic permittivity. The principal indices are listed lowest first, and the birefringence is their spread.", "Tensors have x along a and y in the plane of a and b, and a Born tensor is that of the atom at its site's listed position, with a row for each direction of the field. An element's sites are numbered in the structure's order.", "The structure's stability wasn't tested in HSE06.", "The remaining notes are on the crystal's structure and ground state.", "In our tests on oxides, the gap in r²SCAN with a U missed measured ones by 0.5 eV on average, and was about as often too wide as too narrow.", "r²SCAN+U can choose the wrong magnetic order, or give one to a crystal that really has none."], "structure": {"cell": {"a": 7.278, "b": 7.261, "c": 7.362, "beta": 120.01}, "sites": [["Ni", "2a", 0, 0, 0], ["V", "4e", 0.2596, 0.2226, 0.4589], ["P", "4e", 0.252, 0.6244, 0.2502], ["O", "4e", 0.0552, 0.7478, 0.6469], ["O", "4e", 0.2247, 0.0018, 0.9056], ["O", "4e", 0.231, 0.1576, 0.2307], ["O", "4e", 0.2651, 0.5081, 0.0861], ["O", "4e", 0.4429, 0.7493, 0.8626]], "relaxed_in": "r²SCAN+U (U = 2.4 eV on Ni and 1 eV on V)", "starting_structure": "a calculated one from the Materials Project"}, "values": {"electronic_permittivity": 3.66, "refractive_index": 1.91, "principal_refractive_indices": [1.856, 1.866, 2.014], "birefringence": 0.159, "reflectance_below_the_gap": 0.098, "electronic_polarisability_Å3_per_formula_unit": 18.9, "electronic_permittivity_tensor": [[3.49, 0, -0.05], [0, 3.44, 0], [-0.05, 0, 4.05]], "born_charges_e": [{"site": "Ni", "mean": 2.25, "tensor": [[2.01, 0.03, -0.31], [0.35, 2.42, -0.07], [0, 0.26, 2.33]]}, {"site": "V", "mean": 4.57, "tensor": [[4.22, 0.25, -0.12], [0.59, 3.81, 0.18], [-0.35, -0.09, 5.68]]}, {"site": "P", "mean": 4.54, "tensor": [[4.61, 0.34, 0.22], [-0.06, 4.58, 0.27], [0.39, 0.51, 4.45]]}, {"site": "O1", "mean": -2.04, "tensor": [[-2.57, -0.51, -0.72], [-0.56, -1.94, -0.55], [-0.83, -0.51, -1.62]]}, {"site": "O2", "mean": -1.96, "tensor": [[-1.81, 0.52, 0.61], [0.37, -2.45, -0.67], [0.55, -0.7, -1.63]]}, {"site": "O3", "mean": -2.02, "tensor": [[-1.25, -0.02, 0.87], [-0.06, -1.07, -0.51], [1.04, -0.59, -3.76]]}, {"site": "O4", "mean": -2.06, "tensor": [[-1.42, 0.67, 0.59], [0.69, -2.59, -1.18], [0.68, -1.4, -2.17]]}, {"site": "O5", "mean": -2.16, "tensor": [[-2.79, 0.86, -1.3], [0.94, -1.55, 0.71], [-1.48, 0.8, -2.12]]}]}, "ground_state": {"method": "r²SCAN+U", "program": "dft", "energy_above_hull_meV_per_atom": 0, "magnetic_order": "antiferromagnetic"}, "run_times": {"this_property": ["HSE06 single point (60 atoms, 8 k-points, spin-polarised): 24 min on 16 vCPUs (AMD EPYC).", "HSE06 DFPT permittivity and Born charges with their ground state (60 atoms, 8 k-points, spin-polarised): 81 min on 32 vCPUs (AMD EPYC).", "Together these used 50 vCPU-hours."]}}